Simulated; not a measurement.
{"formula": "Rb5NaBi2", "space_group": "P6_3/mmc", "property": "relaxed structure and formation energy", "method": {"name": "r²SCAN+rVV10", "program": "dft"}, "notes": ["A learned potential took the relaxation's first steps, and DFT finished it. No distortion of lower symmetry was looked for, except any that an order of spins or orbitals brings, so the crystal may be unstable against one.", "The hull is built from a list of measured and predicted phases of these elements, in the same method. Most of those were relaxed by a learned potential and then loosely by DFT, which in a few left the potential's cell as it was.", "Without spin–orbit coupling, which lowers free atoms of Tl, Pb, Bi and Po, the cohesive energy is too high.", "A label such as Rb1 counts that element's sites, in the structure's order.", "The formation energy is relative to bcc Rb, bcc Na and rhombohedral Bi.", "Our list of phases has no other structure of this formula, so none was compared.", "Without spin–orbit coupling, the gap in r²SCAN+rVV10 of a compound of Pb, Bi or Po can be far wider than the real one, as it is in PbTe and Bi₂Te₃.", "With spin–orbit coupling a gap in r²SCAN+rVV10 is usually too narrow, so it needn't be nearer the real one than the gap without."], "caution": "Some of these results are doubtful; see the notes after them.", "structure": {"cell": {"a": 6.448, "c": 22.158}, "sites": [["Rb", "2c", "1/3", "2/3", 0.25], ["Rb", "4e", 0, 0, 0.1268], ["Rb", "4f", "1/3", "2/3", 0.0524], ["Na", "2d", "1/3", "2/3", 0.75], ["Bi", "4f", "1/3", "2/3", 0.6167]], "relaxed_in": "r²SCAN+rVV10", "before_relaxation": {"source": "a calculated one from the Alexandria database", "space_group": "P6_3/mmc", "cell": {"a": 6.559, "c": 22.679}, "sites": [["Rb", "2c", "1/3", "2/3", 0.25], ["Rb", "4e", 0, 0, 0.1308], ["Rb", "4f", "1/3", "2/3", 0.0512], ["Na", "2d", "1/3", "2/3", 0.75], ["Bi", "4f", "1/3", "2/3", 0.6171]]}}, "values": {"formation_energy_eV_per_atom": -0.443, "energy_above_hull_meV_per_atom": 49, "cohesive_energy_eV_per_atom": 1.74, "band_gap_eV": 0.15, "gap_is_direct": false, "least_direct_gap_eV": 0.27, "density_g_per_cm3": 3.61, "volume_Å3_per_atom": 49.87, "magnetic_order": "none", "formation_energy_with_spin_orbit_eV_per_atom": -0.445, "band_gap_with_spin_orbit_eV": 0.0, "states_at_fermi_level_with_spin_orbit_per_eV_per_atom": null, "dimensions_of_bonding": 3, "is_polar": false, "nearest_neighbours_Å": {"Na–Bi": 2.95, "Rb–Na": 3.72, "Rb–Bi": 3.73}, "neighbours": {"Rb1": "3 Na at 3.72 Å and 8 Rb (2 at 4.38 and 6 at 4.62 Å)", "Rb2": "3 Bi at 3.73 Å, 6 Rb (3 at 4.07 and 3 at 4.62 Å) and 3 Na at 4.62 Å", "Rb3": "4 Bi (1 at 3.75 and 3 at 3.99 Å) and 7 Rb (3 at 4.07, 1 at 4.38 and 3 at 4.39 Å)", "Na": "2 Bi at 2.95 Å (180° apart) and 9 Rb (3 at 3.72 and 6 at 4.62 Å)", "Bi": "1 Na at 2.95 Å and 7 Rb (3 at 3.73, 1 at 3.75 and 3 at 3.99 Å) [3 more Rb at 4.75 Å]"}, "lowest_mixture_of_other_formulas": [{"formula": "Rb3Bi", "space_group": "Fm-3m", "share_of_atoms": 0.5, "formation_energy_eV_per_atom": -0.48, "structure_is_from": "the Materials Project"}, {"formula": "Rb2NaBi", "space_group": "P6_3/mmc", "share_of_atoms": 0.5, "formation_energy_eV_per_atom": -0.506, "structure_is_from": "OQMD"}], "energy_above_that_mixture_meV_per_atom": 49}, "notes_on_the_results": {"notes": ["The values with spin–orbit coupling rest on a further run, with no atom moved. All the others leave it out. Its states at the Fermi level have no value with spin–orbit coupling, since the mesh of k-points doesn't resolve so few.", "With a gap as narrow as this crystal's, r²SCAN+rVV10 can put the wrong valley lowest, as it does in Ge.", "The relaxed crystal is itself among the listed phases, one from Alexandria.", "No moments survive from a start with parallel spins.", "The band gap is indirect, from M to Γ. The least direct gap lies at Γ.", "With spin–orbit coupling any gap is at most 0.02 eV."], "on_the_method": {"known_error": "On compounds with a large volume per atom in our tests, it missed measured formation enthalpies by 0.06 eV per atom and volumes by 1.7% on average. Its competing phases and elements may have used any of our builds. Put on one zero, their energies agreed within 0.13 meV per atom in nine of ten, but about one magnetic run in fifty ended in another state."}}, "run_times": {"relaxation_and_ground_state": ["The learned potential PET-MAD, first guess at the structure, which DFT may not use (16 atoms): 17 s on 4 vCPUs (AMD EPYC).", "r²SCAN+rVV10 single point, 4 runs (16 atoms): from 24 s (32 k-points, light settings) to 42 s (32 k-points, spin-polarised, light settings) on 4 vCPUs (Intel Xeon), summing to 2.2 min.", "r²SCAN+rVV10 relaxation, 2 runs (16 atoms): 19 s (72 k-points, 2 steps) and 22 s (50 k-points, 5 steps) on 16 vCPUs (Intel Xeon).", "r²SCAN+rVV10 single point with band energies, 2 runs (16 atoms, 50 k-points): 5 s (bands at 18 k-points) and 16 s (bands at 44 k-points) on 16 vCPUs.", "r²SCAN+rVV10+SOC single point with band energies (16 atoms, 32 k-points, bands at 8 k-points): 13 s on 16 vCPUs (AMD EPYC).", "r²SCAN+rVV10+SOC single point with density of states (16 atoms, 50 k-points, 400-point k-mesh for the density of states): 6.5 min on 16 vCPUs (Intel Xeon).", "Together these used 2.2 vCPU-hours."]}}